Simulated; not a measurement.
{"formula": "BaWO4", "space_group": "I4_1/a", "property": "surface energy and band edges", "of": {"face": "(1 0 1)", "termination": "Ba, with O at 0.24 Å beneath it as cut"}, "method": {"name": "r²SCAN on a slab, with HSE06 for the band edges that are marked so", "program": "dft", "known_error": "In our tests on ten faces, ionisation energies were on average 0.4 eV off in HSE06 and 0.8 in r²SCAN, and up to 1.1 and 1.7 too low (MgO), and seven faces' affinities 0.3 and 0.4 eV off on average, and up to 0.9 and 1.2; the surface energy is untested."}, "notes": ["The cut breaks 15.3 Ba–O (2.75 to 2.79 Å) bonds per nm², for the two new faces together.", "The slab is bare and stoichiometric. A learned potential (PET-OMat) chose its cut and starting positions, from which r²SCAN relaxed it, with its middle held. A reconstruction may have been missed.", "The values leave out spin–orbit coupling.", "The remaining notes are on the crystal's structure and ground state.", "In a wide-gap oxide of Ti, V, Nb, Ta, Mo or W, the gap in r²SCAN is typically 0 to 15% below the measured edge of absorption, by our tests."], "values": {"surface_energy_J_per_m2": 0.56, "ionisation_energy_eV": 5.91, "electron_affinity_eV": 0.65, "ionisation_energy_hse06_eV": 6.66, "electron_affinity_hse06_eV": 0.32, "tensile_surface_stress_averaged_over_directions_N_per_m": 0.1, "outer_atoms_move_out_from_slab_middle_A": {"Ba": -0.24}}, "structure": {"origin_choice": 2, "cell": {"a": 5.643, "c": 12.684}, "sites": [["Ba", "4a", 0, 0.25, 0.125], ["W", "4b", 0, 0.25, 0.625], ["O", "16f", 0.125, 0.0196, 0.7036]], "relaxed_in": "r²SCAN", "starting_structure": "a calculated one from the Materials Project", "slab": {"atoms": 36, "thickness_A": 15.5, "surface_cell": {"a": 5.64, "b": 7.49, "gamma": 112.1}}}, "ground_state": {"method": "r²SCAN", "program": "dft", "energy_above_hull_meV_per_atom": 0, "magnetic_order": "none"}, "run_times": {"this_property": ["The learned potential PET-OMat, first guess at the structure, which DFT may not use (12 atoms): 8 s on 4 vCPUs (AMD EPYC).", "The learned potential PET-OMat, screening and relaxations of candidate slabs, 3 runs (at most 128 atoms): from 79 s (1 face) to 12 min (14 faces) on 16 vCPUs (AMD EPYC), summing to 16 min.", "r²SCAN relaxation in a fixed cell, 6 runs (9 k-points, cell with vacuum): from 9 s (24 atoms, 6 steps) to 44 s (60 atoms, 5 steps) on 16 vCPUs (AMD EPYC), summing to 1.9 min.", "r²SCAN single point, 7 runs: from 7 s (12 atoms, 4×4×4 k-mesh) to 31 s (36 atoms, 4 k-points, cell with vacuum) on 4 vCPUs (AMD EPYC), summing to 1.8 min.", "r²SCAN single point, 5 runs (cell with vacuum): from 9 s (24 atoms, 12 k-points) to 17 s (36 atoms, 16 k-points) on 16 vCPUs, summing to 67 s.", "r²SCAN single point with band energies, 3 runs (cell with vacuum): from 19 s (36 atoms, 12 k-points, bands at 29 k-points) to 58 s (60 atoms, 9 k-points, bands at 20 k-points) on 16 vCPUs (AMD EPYC), summing to 1.9 min.", "r²SCAN single point with band energies (12 atoms, 32 k-points, bands at 1 k-point): 5 s on 4 vCPUs (AMD EPYC).", "HSE06 single point with band energies (12 atoms, 32 k-points, bands at 3 k-points): 11 s on 16 vCPUs (AMD EPYC).", "HSE06 single point, 3 runs (cell with vacuum): from 2.8 min (24 atoms, 9 k-points) to 8.5 min (36 atoms, 4 k-points) on 16 vCPUs (AMD EPYC), summing to 15 min.", "Together these used 9.6 vCPU-hours.", "These runs were for 3 cuts of its faces together."]}}